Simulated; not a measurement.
{"formula": "SrCaLaSbO6", "space_group": "P-1", "property": "electric field gradients and quadrupole couplings", "method": {"name": "r²SCAN", "program": "dft", "known_error": "In our tests on 74 crystals, 83 quadrupole couplings of various elements lay typically 10% from the measured ones, and within 25% four times in five, though small ones can be far off."}, "notes": ["The gradients are for atoms at rest. Vzz is the tensor's principal value of largest size. A coupling is the size of eQVzz/h, for the isotope's tabulated quadrupole moment Q (Stone, IAEA, INDC(NDS)-0833, 2021). A site's number counts its element's sites in the structure's order.", "Spin–orbit coupling is left out, which can move the gradients at and beside Sb. In our tests it moved some heavy elements' by next to nothing, and Bi's in Bi₂Se₃ by over half.", "The remaining notes are on the crystal's structure and ground state.", "The gap in r²SCAN is typically 20 to 30% too narrow, by our tests."], "caution": "Some of these results are doubtful; see the notes after them.", "structure": {"cell": {"a": 5.789, "b": 6.016, "c": 8.366, "alpha": 90.12, "beta": 89.65, "gamma": 89.99}, "sites": [["Sr", "2i", 0.0116, 0.5503, 0.2461], ["Ca", "2i", 0.4845, 0.0462, 0.2543], ["La", "1a", 0, 0, 0], ["La", "1h", 0.5, 0.5, 0.5], ["Sb", "1b", 0, 0, 0.5], ["Sb", "1e", 0.5, 0.5, 0], ["O", "2i", 0.1224, 0.0399, 0.7233], ["O", "2i", 0.1756, 0.2714, 0.4357], ["O", "2i", 0.2151, 0.3245, 0.0387], ["O", "2i", 0.2772, 0.82, 0.4403], ["O", "2i", 0.3333, 0.7796, 0.0706], ["O", "2i", 0.4049, 0.5667, 0.7753]], "relaxed_in": "r²SCAN", "starting_structure": "a calculated one from the Materials Project"}, "values": {"sites": {"Sr": {"Vzz_1e21_V_per_m2": -4.5, "asymmetry": 0.37, "isotope": "87Sr", "quadrupole_coupling_size_MHz": 33.2, "highest_NQR_line_MHz": 5.47}, "Ca": {"Vzz_1e21_V_per_m2": -3.55, "asymmetry": 0.48, "isotope": "43Ca", "quadrupole_coupling_size_MHz": 3.51, "highest_NQR_line_MHz": 0.733}, "La1": {"Vzz_1e21_V_per_m2": -8.77, "asymmetry": 0.61, "isotope": "139La", "quadrupole_coupling_size_MHz": 43.7, "highest_NQR_line_MHz": 9.0}, "La2": {"Vzz_1e21_V_per_m2": 8.96, "asymmetry": 0.82, "isotope": "139La", "quadrupole_coupling_size_MHz": 44.6, "highest_NQR_line_MHz": 8.88}, "Sb1": {"Vzz_1e21_V_per_m2": 2.13, "asymmetry": 0.58, "Vzz_axis": "at 73° to its shortest bond (to O)", "isotope": "121Sb", "quadrupole_coupling_size_MHz": 27.9, "highest_NQR_line_MHz": 7.92}, "Sb2": {"Vzz_1e21_V_per_m2": -2.92, "asymmetry": 0.87, "Vzz_axis": "at 17° to its shortest bond (to O)", "isotope": "121Sb", "quadrupole_coupling_size_MHz": 38.4, "highest_NQR_line_MHz": 10.4}, "O1": {"Vzz_1e21_V_per_m2": 7.34, "asymmetry": 0.09, "isotope": "17O", "quadrupole_coupling_size_MHz": 4.54, "highest_NQR_line_MHz": 1.36}, "O2": {"Vzz_1e21_V_per_m2": 6.91, "asymmetry": 0.47, "isotope": "17O", "quadrupole_coupling_size_MHz": 4.28, "highest_NQR_line_MHz": 1.23}, "O3": {"Vzz_1e21_V_per_m2": 6.89, "asymmetry": 0.41, "isotope": "17O", "quadrupole_coupling_size_MHz": 4.27, "highest_NQR_line_MHz": 1.24}, "O4": {"Vzz_1e21_V_per_m2": 6.87, "asymmetry": 0.25, "isotope": "17O", "quadrupole_coupling_size_MHz": 4.25, "highest_NQR_line_MHz": 1.26}, "O5": {"Vzz_1e21_V_per_m2": 7.26, "asymmetry": 0.27, "isotope": "17O", "quadrupole_coupling_size_MHz": 4.5, "highest_NQR_line_MHz": 1.33}, "O6": {"Vzz_1e21_V_per_m2": 7.38, "asymmetry": 0.17, "isotope": "17O", "quadrupole_coupling_size_MHz": 4.57, "highest_NQR_line_MHz": 1.36}}}, "ground_state": {"method": "r²SCAN", "program": "dft", "energy_above_hull_meV_per_atom": 51, "magnetic_order": "none"}, "notes_on_the_results": {"notes": ["By Löwdin's projections, Sb1's p orbital along the axis of Vzz holds 0.60 electrons, and the two across it 0.60 each on average; Sb2's p orbital along the axis of Vzz holds 0.60 electrons, and the two across it 0.60 each on average. These counts move charge from anions to cations, so they compare only between sites with like neighbours, and to about 0.03 electron. In our tests an imbalance of under 0.2 electron followed the gradient poorly.", "Where the asymmetry is near 1, Vzz's sign and axis say little.", "The remaining notes are on the crystal's structure and ground state.", "Learned potentials relaxed some other structures of this formula and put them higher, and DFT didn't calculate them, so one may still be lower."]}, "run_times": {"this_property": ["r²SCAN single point with electric field gradients (20 atoms, 140 k-points): 13 s on 16 vCPUs (AMD EPYC).", "r²SCAN single point (20 atoms, 140 k-points): 21 s on 16 vCPUs (AMD EPYC).", "Together these used 9.1 vCPU-minutes."]}}